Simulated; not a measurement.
{"title": "Dissociative adsorption, on bare Ge(100), with buckled dimers (p(2×2)): ZrCp(NMe₂)₃ dissociates at its bond to NMe₂", "sort": "dissociative adsorption", "process": "Steps of this sort occur in chemical vapour and atomic layer deposition. These molecules and this surface are one of many combinations that were calculated for comparison, and need not be a working process.", "equation": "ZrCp(NMe₂)₃ → Zr(C₅H₅)(NMe₂)₂* + NMe₂*", "notation": "A star marks what is bound to the surface. Cp is cyclopentadienyl and NMe₂ is dimethylamido.", "surface": "bare Ge(100), with buckled dimers (p(2×2))", "molecules": ["ZrCp(NMe₂)₃, (cyclopentadienyl)tris(dimethylamido)zirconium"], "series": [{"series": "on several surfaces: ZrCp(NMe₂)₃ dissociates at its bond to NMe₂", "what_changes": "the surface", "here": "bare Ge(100), with buckled dimers (p(2×2))"}, {"series": "on bare Ge(100), with buckled dimers (p(2×2)): a precursor of Zr dissociates at its bond to NMe₂", "what_changes": "the rest of the precursor", "here": "ZrCp(NMe₂)₃"}], "method": {"slab": "The slab was cut from the bulk crystal, with 7 atomic layers and an H-capped back. The lowest 2 layers and their H are held. The cell has r²SCAN+rVV10's own lattice constants. The p(2×2) buckling stands in for the real face's closely related c(4×2). For this record DFT relaxed all but the 32 held atoms of the slab's 72 (Ge₅₆H₁₆), in a periodic cell of 11.31 by 11.31 Å at 90° (1.28 nm²) that is 27.5 Å high.", "dft": "Plane-wave PAW DFT in our DFT code, with a cutoff of 510 eV (around which the plane waves fade out), a 2×2 mesh of k-points shifted from Γ by 0.5 and 0.5 of a step, Gaussian smearing of 0.01 eV and a dipole correction. Each gas is one molecule in a box, at the same cutoff. Structures were converged on r²SCAN+rVV10's own forces, to 0.03 eV/Å unless a doubt says otherwise, by our optimiser, in which a learned potential only chooses the next point. Each energy is then a single point with a search for lower electronic states, magnetic ones included. The values in HSE06-D3(BJ), rev-vdW-DF2 and RPBE are such single points on r²SCAN+rVV10's structures, and not those methods' own minima or saddles. RPBE has no dispersion term, so can put a state that dispersion binds, as it does a large adsorbed molecule, far too high.", "search": "Paths were searched with the potential PET-MAD (PET-MAD-S 1.6, learned from r²SCAN without spin), with D3(BJ) added. From 8 choices of reacting atoms it relaxed 224 poses with the bonds half made, tried to climb from 38 of them to saddles, and drove the bonds from 20 other starts, and found 12 paths, repeats included. The choices were of these sorts: with the molecule's Zr brought to a Ge atom bonded to three Ge, and its N to a Ge atom bonded to three Ge, across the bond between those; with the molecule's Zr brought to a Ge atom bonded to three Ge, and its N to a Ge atom bonded to three Ge. A second learned potential made 167 further searches for saddles and relaxed 200 poses of the adsorbed gas. The path that is given began as the second potential's proposal. 3 of the lowest paths were then tried in DFT. The record gives one that runs downhill from the gas if there is one, and otherwise the lowest, preferring those without side reactions. Each saddle has a negative curvature in DFT, and was followed down on both sides. A lower path, or another reaction altogether, may exist. Any barrier between the gas and the path's start wasn't searched for in DFT.", "zero_point_terms": "They are harmonic, from the vibrations of 16 atoms at and around the reacting bonds, with all the others held. Each is for r²SCAN+rVV10's own states, and needn't suit a method whose value is between others. None is given for a value whose free molecule isn't wholly among those atoms.", "warnings": "The optimiser's points go through the program's interface for dynamics, which can warn of a trajectory's energy whenever the search jumps to an unrelated structure. A real change of electronic state at a given structure shows against its single point, and is then listed as a doubt."}, "known_errors": ["This sort of step missed our check against measurements. Against 2 measured activation energies of water's and methanol's sticking on Si(001), with zero-point terms added, r²SCAN+rVV10 was off by 0.45 eV on average (123% of their mean size), and too low in each. On the same structures the error was 0.27 eV (74%) in HSE06-D3(BJ), 0.33 eV (92%) in rev-vdW-DF2, 0.15 eV (40%) in RPBE. An apparent activation energy of sticking is only a rough measure of the saddle's energy from the gas. No precursor was checked.", "In 97 random steps of this kind, searched with one potential, a second search with twice the tries found a path more than 0.1 eV lower, or one with no barrier, in 16, where barriers averaged 0.9 eV. Three slower ones hadn't ended, and neither search can find a mechanism that wasn't among its routes.", "On our structures, mostly of non-metals, VASP's single points repeated 133 of r²SCAN+rVV10's barriers to 0.008 eV on average (1% of their mean size), and 159 reaction energies to 0.012 eV (1%). A finer k-mesh moved such values by under 0.01 eV on average (under 1%), and by 0.17 eV at most.", "Energies are electronic ones, extrapolated to no smearing, with no zero-point, thermal or entropy terms and no spin–orbit coupling. They hold for this slab and coverage, and the slab's size wasn't varied for this case."], "doubts": ["Some of these results are doubtful; see the notes after them."], "reacting_bonds": {"site_and_mechanism": "with the molecule's Zr brought to a Ge atom bonded to three Ge, and its N to a Ge atom bonded to three Ge, across the bond between those", "bonds_to_form": ["Zr73–Ge50", "N85–Ge53"], "bonds_to_break": ["Zr73–N85"], "bonds_free_to_break_or_stay": ["Ge50–Ge53"]}, "outcome": "One saddle was found on the path.", "values": [{"quantity": "barrier, for a later part of the step", "definition": "The energy of the saddle less that of the path's start.", "eV": {"r²SCAN+rVV10": 0.04, "HSE06-D3(BJ)": 0.01, "rev-vdW-DF2": 0.04, "RPBE": -0.05}, "agreement": "The slab's 3 methods with dispersion span 0.03 eV. RPBE, without dispersion, has the opposite sign to r²SCAN+rVV10.", "zero_point_term_to_add_eV": {"r²SCAN+rVV10": -0.02}}, {"quantity": "saddle's energy from the gas, for a later part of the step", "definition": "The energy of the saddle less that of the reactants apart. It's negative where the saddle lies below the gas's level.", "eV": {"r²SCAN+rVV10": -1.86, "HSE06-D3(BJ)": -2.02, "rev-vdW-DF2": -1.38, "RPBE": 0.4}, "agreement": "The slab's 3 methods with dispersion agree on the sign, and span 0.64 eV, or 34% of r²SCAN+rVV10's value. RPBE, without dispersion, has the opposite sign to r²SCAN+rVV10."}, {"quantity": "reverse barrier, for a part of the step", "definition": "The energy of the saddle less that of the path's end.", "eV": {"r²SCAN+rVV10": 0.24, "HSE06-D3(BJ)": 0.3, "rev-vdW-DF2": 0.22, "RPBE": 0.23}, "agreement": "The slab's 3 methods with dispersion span 0.08 eV, or 33% of r²SCAN+rVV10's value.", "zero_point_term_to_add_eV": {"r²SCAN+rVV10": 0.02}}, {"quantity": "largest rise", "definition": "Each method's own largest rise from one state to a later one, between the reactants and the products, among the states that it calculated. In r²SCAN+rVV10 it's from the path's start to the saddle.", "eV": {"r²SCAN+rVV10": 0.04, "HSE06-D3(BJ)": 0.01, "rev-vdW-DF2": 0.04, "RPBE": 0.45}, "agreement": "The slab's 3 methods with dispersion span 0.03 eV.", "zero_point_term_to_add_eV": {"r²SCAN+rVV10": -0.02}}, {"quantity": "reaction energy", "definition": "The energy of the path's end less that of the reactants apart. It's negative where the step releases energy. The product is the minimum in which this path ends, and may not be the lowest.", "eV": {"r²SCAN+rVV10": -2.09, "HSE06-D3(BJ)": -2.33, "rev-vdW-DF2": -1.6, "RPBE": 0.16}, "agreement": "The slab's 3 methods with dispersion agree on the sign, and span 0.73 eV, or 35% of r²SCAN+rVV10's value. RPBE, without dispersion, has the opposite sign to r²SCAN+rVV10."}, {"quantity": "reaction energy to the lowest product found", "definition": "The same equation's energy, to the lowest product of a separate search over sites and conformers, which a learned potential proposed and DFT relaxed. No path to that product was calculated. This case's series take this value. Its route or site, before it relaxed: with the molecule's Zr brought to a Ge atom bonded to three Ge, and its N to a Ge atom bonded to three Ge. In it Ge52 is bonded to Ge45, Ge49, Ge44 and Zr73; Ge53 is bonded to N94, Ge46, Ge45 and Ge50; N94 is bonded to C93, C95 and Ge53.", "eV": {"r²SCAN+rVV10": -2.87, "HSE06-D3(BJ)": -3.09, "rev-vdW-DF2": -2.15, "RPBE": 0.12}, "agreement": "The slab's 3 methods with dispersion agree on the sign, and span 0.94 eV, or 33% of r²SCAN+rVV10's value. RPBE, without dispersion, has the opposite sign to r²SCAN+rVV10."}], "notes": ["No rate is given, since the barrier or the vibrations that were calculated don't support one."], "states": {"about": "All of these are r²SCAN+rVV10's, unless a key names another method. An atom's number is its place in the cell, and a bonded neighbour is any atom within about 1.3 times the sum of the covalent radii, which at a saddle can be a mere contact. Energies count from the surface before the step, with any arriving gas far away. An imaginary wavenumber is from DFT's curvature along a direction that the optimiser's model gave, so its size is a lower limit. Bader's charges are left out where their basins were doubtful, and on a slab with covalent bonds between like atoms, where their signs can mislead. Löwdin's are on another scale, and are too positive by the electrons that their orbitals miss, as their mean shows. A slab's gap and edges are those of the whole thin slab at its k-points, surface states and underside included, so they aren't the material's own. Those points omit Γ, so they can overstate even the slab's gap, and serve only to compare states. Where a molecule has no bound empty level, its LUMO is a state of its box. The dipole is the whole cell's, and is positive where its positive end is on top.", "in_order": [{"state": "the surface before the step", "is": "a minimum", "lengths_Å": {"Ge50–Ge53": 2.53}, "bonded_neighbours_Å": {"Ge50": "Ge47 2.53, Ge42 2.53, Ge53 2.53", "Ge53": "Ge46 2.44, Ge45 2.44, Ge50 2.53"}, "loewdin_charges_e": {"Ge50": -0.09, "Ge53": 0.2, "mean of all atoms": 0.03}, "gap_eV": {"r²SCAN+rVV10": 0.42, "HSE06-D3(BJ)": 0.76}, "band_edges_from_the_vacuum_eV": {"r²SCAN+rVV10": {"highest_filled": -5.0, "lowest_empty": -4.58}, "HSE06-D3(BJ)": {"highest_filled": -5.1, "lowest_empty": -4.34}}, "dipole_e_Å": -0.15}, {"state": "the arriving gas", "is": "a molecule of ZrC₁₁H₂₃N₃", "lengths_Å": {"Zr73–N85": 2.06}, "bonded_neighbours_Å": {"Zr73": "N103 2.06, N85 2.06, N94 2.07, C77 2.54, C78 2.56, C76 2.57, C75 2.59, C74 2.59", "N85": "C86 1.44, C84 1.46, Zr73 2.06"}, "loewdin_charges_e": {"Zr73": 1.32, "N85": -0.41, "mean of all atoms": 0.04}, "homo_lumo_gap_eV": {"r²SCAN+rVV10": 3.54, "HSE06-D3(BJ)": 4.41}}, {"state": "the path's start", "is": "a minimum", "energy_eV": -1.89, "lengths_Å": {"Zr73–Ge50": 2.97, "N85–Ge53": 1.98, "Zr73–N85": 2.59, "Ge50–Ge53": 2.49}, "bonded_neighbours_Å": {"Ge50": "Ge47 2.46, Ge42 2.47, Ge53 2.49, Zr73 2.97", "Ge53": "N85 1.98, Ge46 2.47, Ge45 2.48, Ge50 2.49", "Zr73": "N94 2.08, N103 2.09, N85 2.59, C77 2.51, C76 2.53, C78 2.54, C74 2.56, C75 2.57, Ge50 2.97", "N85": "C84 1.47, C86 1.47, Ge53 1.98, Zr73 2.59"}, "loewdin_charges_e": {"Ge50": -0.24, "Ge53": 0.28, "Zr73": 1.27, "N85": -0.39, "mean of all atoms": 0.03}, "gap_eV": {"r²SCAN+rVV10": 0.53, "HSE06-D3(BJ)": 0.89}, "dipole_e_Å": 0.59}, {"state": "the saddle", "is": "a saddle", "energy_eV": -1.86, "lengths_Å": {"Zr73–Ge50": 2.87, "N85–Ge53": 1.94, "Zr73–N85": 3.07, "Ge50–Ge53": 2.48}, "angles_deg": {"N85–Zr73–Ge50": 67, "Ge53–Ge50–Zr73": 95, "Zr73–N85–Ge53": 102, "Ge50–Ge53–N85": 95}, "imaginary_wavenumber_per_cm": 32, "bonded_neighbours_Å": {"Ge50": "Ge47 2.47, Ge42 2.47, Ge53 2.48, Zr73 2.87", "Ge53": "N85 1.94, Ge46 2.47, Ge45 2.48, Ge50 2.48", "Zr73": "N94 2.04, N103 2.06, C77 2.50, C76 2.51, C75 2.55, C78 2.55, C74 2.56, C93 2.82, Ge50 2.87", "N85": "C84 1.46, C86 1.47, Ge53 1.94"}, "loewdin_charges_e": {"Ge50": -0.24, "Ge53": 0.31, "Zr73": 1.23, "N85": -0.4, "mean of all atoms": 0.03}, "gap_eV": {"r²SCAN+rVV10": 0.51, "HSE06-D3(BJ)": 0.87}, "dipole_e_Å": 0.59}, {"state": "the path's end", "is": "a minimum", "energy_eV": -2.09, "lengths_Å": {"Zr73–Ge50": 2.83, "N85–Ge53": 1.88, "Zr73–N85": 4.2, "Ge50–Ge53": 2.52}, "bonded_neighbours_Å": {"Ge50": "Ge42 2.48, Ge47 2.49, Ge53 2.52, Zr73 2.83", "Ge53": "N85 1.88, Ge46 2.46, Ge45 2.48, Ge50 2.52", "Zr73": "N94 2.01, N103 2.03, C76 2.50, C77 2.51, C75 2.53, C74 2.57, C78 2.58, C93 2.74, Ge50 2.83", "N85": "C84 1.45, C86 1.45, Ge53 1.88"}, "loewdin_charges_e": {"Ge50": -0.24, "Ge53": 0.36, "Zr73": 1.19, "N85": -0.39, "mean of all atoms": 0.03}, "gap_eV": {"r²SCAN+rVV10": 0.49, "HSE06-D3(BJ)": 0.85}, "dipole_e_Å": 0.59}]}, "structures": {"about": "Positions in Å of the reacting groups and the atoms that hold them, with the vacuum along +z. The slab is periodic in its plane, so two bonded atoms may be printed a cell apart. The minima and saddles are r²SCAN+rVV10's.", "the path's start": "Ge42 7.21 7.08 14.05; Ge45 9.77 4.24 14.11; Ge46 12.72 7.22 14.04; Ge47 9.93 9.76 13.96; Ge50 9.02 8.03 15.45; Ge53 10.75 6.26 15.17; Zr73 9.89 8.10 18.29; C74 7.69 6.82 18.59; C75 7.32 8.17 18.39; C76 7.80 8.92 19.47; C77 8.47 8.04 20.36; C78 8.38 6.73 19.82; H79 7.44 6.00 17.93; H80 6.78 8.55 17.54; H81 7.70 9.99 19.60; H82 8.94 8.32 21.28; H83 8.78 5.83 20.26; C84 10.32 4.94 17.65; N85 11.06 6.10 17.12; C86 12.48 5.82 17.38; H87 10.71 4.00 17.23; H88 10.44 4.89 18.74; H89 9.27 4.99 17.40; H90 12.80 4.91 16.85; H91 12.63 5.65 18.45; H92 13.11 6.65 17.06; C93 12.72 8.27 19.26; N94 11.40 7.82 19.68; C95 11.50 7.26 21.01; H96 13.08 9.08 19.90; H97 13.46 7.46 19.32; H98 12.72 8.64 18.23; H99 12.25 6.46 21.04; H100 11.82 8.02 21.75; H101 10.55 6.84 21.35; C102 9.10 10.96 17.30; N103 10.14 10.14 17.89; C104 11.08 11.03 18.54; H105 9.51 11.64 16.54; H106 8.61 11.60 18.05; H107 8.33 10.36 16.81; H108 11.54 11.71 17.81; H109 10.58 11.66 19.29; H110 11.88 10.49 19.04", "the saddle": "Ge42 7.20 7.07 14.04; Ge45 9.77 4.24 14.10; Ge46 12.72 7.22 14.07; Ge47 9.92 9.77 13.99; Ge50 9.03 7.97 15.43; Ge53 10.77 6.22 15.21; Zr73 9.34 8.31 18.26; C74 7.40 6.65 18.44; C75 6.83 7.92 18.19; C76 7.10 8.74 19.30; C77 7.85 7.99 20.23; C78 8.02 6.68 19.71; H79 7.35 5.79 17.78; H80 6.28 8.20 17.30; H81 6.81 9.78 19.41; H82 8.21 8.34 21.19; H83 8.55 5.87 20.18; C84 10.32 4.91 17.68; N85 11.07 6.03 17.12; C86 12.48 5.82 17.45; H87 10.70 3.94 17.33; H88 10.41 4.93 18.78; H89 9.27 4.97 17.42; H90 12.86 4.87 17.02; H91 12.60 5.75 18.53; H92 13.10 6.63 17.08; C93 12.06 8.65 18.96; N94 10.86 8.17 19.62; C95 11.13 7.72 20.96; H96 12.45 9.56 19.43; H97 12.86 7.91 18.95; H98 11.86 8.91 17.91; H99 11.90 6.93 20.97; H100 11.51 8.54 21.59; H101 10.24 7.32 21.43; C102 8.31 10.98 17.15; N103 9.34 10.34 17.94; C104 10.14 11.36 18.60; H105 8.75 11.58 16.34; H106 7.70 11.66 17.75; H107 7.65 10.24 16.67; H108 10.68 11.97 17.87; H109 9.50 12.05 19.18; H110 10.86 10.92 19.28", "the path's end": "Ge42 7.21 7.04 14.03; Ge45 9.78 4.25 14.08; Ge46 12.71 7.22 14.05; Ge47 9.90 9.75 14.06; Ge50 9.02 7.90 15.49; Ge53 10.84 6.17 15.23; Zr73 8.52 8.63 18.18; C74 6.86 6.66 18.15; C75 6.12 7.86 17.93; C76 6.20 8.64 19.11; C77 7.00 7.93 20.04; C78 7.39 6.70 19.46; H79 6.99 5.86 17.44; H80 5.59 8.12 17.03; H81 5.75 9.61 19.26; H82 7.26 8.27 21.04; H83 8.01 5.95 19.91; C84 10.44 5.05 17.78; N85 11.39 5.80 16.99; C86 12.73 5.25 17.13; H87 10.43 3.97 17.53; H88 10.69 5.14 18.85; H89 9.43 5.43 17.63; H90 12.79 4.19 16.83; H91 13.04 5.31 18.18; H92 13.45 5.82 16.54; C93 11.22 8.75 18.58; N94 10.11 8.22 19.35; C95 10.52 7.61 20.58; H96 11.77 9.53 19.13; H97 11.91 7.96 18.26; H98 10.87 9.22 17.64; H99 11.22 6.78 20.40; H100 11.04 8.34 21.22; H101 9.66 7.23 21.13; C102 7.56 11.12 17.01; N103 8.55 10.65 17.95; C104 9.35 11.73 18.48; H105 8.04 11.57 16.13; H106 6.88 11.87 17.44; H107 6.95 10.29 16.63; H108 9.90 12.25 17.67; H109 8.73 12.49 18.97; H110 10.08 11.35 19.20"}, "notes_on_the_results": {"doubts": ["At the path's start Zr73–N85 parted already. No saddle was located for that, and one may lie higher."]}, "run_times": ["search for the step's paths with the learned potential PET-MAD and D3(BJ) (110 atoms): 3,987 s on 16 vCPUs (Intel Xeon).", "first guesses at the step's saddles with the learned potential PET-MAD and D3(BJ) (110 atoms): 346 s on 16 vCPUs (Intel Xeon).", "searches for saddles and their ends with a learned potential, and not DFT, 3 runs (110 atoms): 15 to 198 s each on one shared H100.", "turning groups about their bonds, with no energies: 3 s on 4 vCPUs (AMD EPYC).", "relaxations with a learned potential, and not DFT, 2 runs (110 atoms): 26 to 85 s each on one shared H100.", "checks of the proposed structures with the learned potential PET-MAD and D3(BJ), 2 runs (110 atoms): 34 to 346 s each on 8 vCPUs (AMD EPYC, Intel Xeon).", "r²SCAN+rVV10 relaxation in our DFT code, with the learned potential PET-MAD choosing the steps, 9 runs (72 to 110 atoms): 51 to 1,040 s each on 16 vCPUs (AMD EPYC, Intel Xeon).", "r²SCAN+rVV10 single point in our DFT code, with a search for lower electronic states, 12 runs (72 to 110 atoms): 140 to 604 s each on 16 vCPUs (AMD EPYC, AMD EPYC 9755, Intel Xeon, Intel Xeon 6975P-C).", "r²SCAN+rVV10 relaxation of a molecule in our DFT code, with the learned potential PET-MAD choosing the steps (38 atoms): 77 s on 16 vCPUs (AMD EPYC).", "r²SCAN+rVV10 single point of a molecule in our DFT code, with a search for lower electronic states (38 atoms): 36 s on 16 vCPUs (AMD EPYC).", "r²SCAN+rVV10 search for saddles and their ends in our DFT code, with the learned potential PET-MAD choosing the steps (110 atoms): 3,018 s on 16 vCPUs (AMD EPYC).", "search for the lowest product with the learned potential PET-MAD and D3(BJ) (110 atoms): 711 s on 16 vCPUs (AMD EPYC).", "rev-vdW-DF2 single point in our DFT code, with a search for lower electronic states, 2 runs (72 to 110 atoms): 82 to 156 s each on 16 vCPUs (AMD EPYC).", "RPBE single point in our DFT code, with a search for lower electronic states, 2 runs (72 to 110 atoms): 85 to 148 s each on 16 vCPUs (AMD EPYC).", "HSE06-D3(BJ) single point in our DFT code, with a search for lower electronic states (110 atoms): 24 s on one H100.", "rev-vdW-DF2 single point of a molecule in our DFT code, with a search for lower electronic states (38 atoms): 20 s on 16 vCPUs (AMD EPYC).", "RPBE single point of a molecule in our DFT code, with a search for lower electronic states (38 atoms): 19 s on 16 vCPUs (AMD EPYC).", "HSE06-D3(BJ) single point of a molecule in our DFT code, with a search for lower electronic states (38 atoms): 11 s on one H200.", "HSE06-D3(BJ) single point in our DFT code, with a search for lower electronic states (72 atoms): 24 s on one H200.", "rev-vdW-DF2 single points on 3 structures in our DFT code, with a search for lower electronic states (110 atoms): 1,405 s on 16 vCPUs (Intel Xeon).", "RPBE single points on 3 structures in our DFT code, with a search for lower electronic states (110 atoms): 570 s on 16 vCPUs (Intel Xeon).", "HSE06-D3(BJ) single points on 3 structures in our DFT code, with a search for lower electronic states (110 atoms): 4,708 s on 16 vCPUs (Intel Xeon).", "r²SCAN+rVV10 force constants by finite differences in our DFT code, 5 runs (38 to 110 atoms): 338 to 2,801 s each on 16 vCPUs (AMD EPYC, AMD EPYC 9755, Intel Xeon)."]}